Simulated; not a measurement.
{"formula": "PbBiVO5", "space_group": "C2/m", "property": "spin–orbit splittings at the band edges", "method": {"name": "r²SCAN with spin–orbit coupling", "program": "dft", "known_error": "In our tests on 11 semiconductors with no atom heavier than tellurium, r²SCAN's split-off energies were typically 5% under the measured ones (in Carrier and Wei, arXiv:cond-mat/0403409), while its gaps are usually too narrow, and its spin splittings have had only one test against measurement (Sakano et al., arXiv:1205.3005)."}, "notes": ["The bands, and so the gap, were made self-consistent with spin–orbit coupling, with no atom moved.", "The crystal has an inversion, which with time reversal keeps every level twofold, so no band's spins are split.", "Coordinates of k are in the reciprocal axes of the conventional cell.", "The remaining notes are on the crystal's structure and ground state.", "A real form can lie above another if it is made at high pressure or temperature. DFT can also misrank two forms, as r²SCAN puts rutile above anatase, and hcp Co above bcc.", "With spin–orbit coupling a gap in r²SCAN is usually too narrow, so it needn't be nearer the real one than the gap without."], "caution": "The crystal's structure or ground state is in some doubt; see the notes after the results.", "values": {"r²SCAN_gap_without_the_coupling_eV": 2.82, "r²SCAN_gap_with_the_coupling_eV": 2.66, "valence_top_at": "zone-boundary point k = (1, 0, −0.5)", "conduction_bottom_at": "Γ", "valence_spin_splitting_meV": 0, "valence_spin_splitting_coefficient_α_eV_Å": 0, "conduction_spin_splitting_meV": 0, "conduction_spin_splitting_coefficient_α_eV_Å": 0}, "structure": {"cell": {"a": 13.316, "b": 5.561, "c": 7.119, "beta": 112.45}, "sites": [["Pb", "4i", 0.1586, 0, 0.1203], ["Bi", "4i", 0.4877, 0, 0.7473], ["V", "4i", 0.1638, 0, 0.6534], ["O", "4g", 0, 0.2645, 0], ["O", "4i", 0.092, 0, 0.3977], ["O", "4i", 0.3003, 0, 0.7069], ["O", "8j", 0.1367, 0.2484, 0.7708]], "relaxed_in": "r²SCAN", "starting_structure": "a calculated one from the Materials Project"}, "ground_state": {"method": "r²SCAN", "program": "dft", "energy_above_hull_meV_per_atom": 9, "magnetic_order": "none"}, "notes_on_the_results": {"notes": ["Without the coupling, neither edge is a threefold level that lies clear of the other bands, so no split-off energy is given.", "The remaining notes are on the crystal's structure and ground state.", "The crystal lies 9 meV per atom above another structure of this formula, one from the Materials Project in space group P-1.", "Without spin–orbit coupling, a wide gap in r²SCAN of an oxide of Bi is typically within about 10% of the measured edge of absorption."]}, "run_times": {"this_property": ["r²SCAN+SOC single point with band energies (16 atoms, 48 k-points, with a search for the band edges over many further k-points): 18 s on 16 vCPUs (AMD EPYC)."]}}